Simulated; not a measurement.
{"film": "Ni", "face": "Ni(111)", "precursor": "Ni(acac)2", "co_reactants": ["SiH(CH3)3"], "abbreviations": {"Hacac": "acetylacetone (enol), C5H8O2", "acac": "acetylacetonate, C5H7O2"}, "about": "A calculated cycle of thermal atomic layer deposition (ALD), in growth on one face of the film itself, so it says nothing of nucleation on another material. Its values are calculated, and use a measurement only where they say so. The precursor and the process may never have been tried, and volatility wasn't calculated. * marks an adsorbed species, (g) a gas and (s) a solid. Formulas show which atoms are joined, and no multiple bonds.", "caveat": "In rev-vdW-DF2's tests of this slab with Cl, CO and an adatom, a finer k-mesh than the energies' moved an energy of adsorption by up to 0.01 eV (0.8%), a wider cell (where the site was the same) by 0.007 eV (0.4%), and more held layers by 0.01 eV (0.6%), where the percentages are of those energies' mean size. r²SCAN+rVV10 makes the clean slab a stronger magnet than rev-vdW-DF2 does (0.81 μB an atom against 0.65), and can stand apart on it: counted from CH₄ and H₂, it puts a C atom 0.48 eV higher, against at most 0.13 on the pure metals without spin.", "series": ["Thermal ALD on Ni(111) with SiH(CH3)3, in which the metal's precursor changes", "Thermal ALD on Ni(111) from Ni(acac)2, in which the co-reactant changes", "Thermal ALD from Ni(acac)2 and SiH(CH3)3, in which the film or its face changes"], "conditions": "Ni(acac)2 at 10 Pa for 2 s, then SiH(CH3)3 at 100 Pa for 10 s, each followed by 5 s in vacuum.", "method": {"slab": "The slab was cut from the crystal at rev-vdW-DF2's lattice (a = 3.497 Å), and is 6.1 Å thick, with its lowest 50% of atoms held. It's a magnet in rev-vdW-DF2, with up to 0.7 μB on an atom, and the learned potentials that proposed its structures take no spin.", "dft": "Plane-wave PAW DFT in our DFT code. Each adsorbed fragment and each step was calculated alone on a slab about 11 to 14 Å wide. Learned potentials proposed poses and paths, and rev-vdW-DF2 gave the structures and the adsorbates' harmonic vibrations. r²SCAN+rVV10, optB88-vdW and RPBE are single points on those. optB88-vdW is close kin to rev-vdW-DF2, so their agreement shows little. RPBE has no dispersion, and can leave a molecule unbound on those structures, which acts as a false barrier to its landing, so its kinetics means little for bulky precursors.", "network": "The steps were listed by rule: the loss of each ligand, the scissions of small fragments, chosen transfers of H and of ligands, and the ways to volatile products. A step outside that list may be faster. A metal complex or silane that any of our cycles doses is taken only in the pose in which it lands, even where a step makes it on the face. Some have a form that is lower by 0.2 to about 2 eV, so such a step can be far too slow. A larger ligand breaks down only by the one or two routes that a rough search with the learned potential PET-MAD found easiest, and takes H in one order. That choice matters: for one Ru precursor, adding other cycles' carbon fragments cut the growth 7 to 600 times, and the precursor's own deposition thousands of times.", "rates": "Harmonic transition-state theory, on the adsorbates' own modes less a saddle's lowest, with those under 50 cm⁻¹ raised to that, and ideal gases with their full entropy. There's no tunnelling, and equivalent paths count once. Diffusion and a molecule's landing in its adsorbed state are assumed to have no barrier. An atom joins or leaves a solid, with no barrier, as a bare adatom. On a flat face a lone one usually lies well above the solid, so the last ligand may leave more easily at a real step or island. A metal atom can also do so with one of the face's O, as at a kink, and in a further run with one halogen. Either can give etching, which may or may not be real. Where DFT's layers of a compound film's own elements, or of Al or Zn, gather into islands, atoms also pass straight between those and the solids, which can speed etching as well as growth, though a step's values are a lone adatom's. Other atoms first have to leave theirs.", "simulation": "Our own mean-field rate equations, with 15 sites a nm² and nothing fitted to measurements, ran from the clean face for up to 100 cycles. Residues can go on building up for thousands, so even a growth that isn't marked as still changing may later fall, or stop. By-products never return, one with a metal, Si or B but no C or H leaves no faster than its vapour pressure in that functional allows (where it isn't also a reactant, and the calculated solids and 100 Pa of O2 can make it up; RPBE's is often many powers of ten above the others', and can give false etching), and the face keeps its structure. In a cycle, residues stay on top and block the face, and a solid that their chemical potentials favour is only noted. The precursor was also run by itself, on the steps that all its cycles on this face share, and once more with its metal's carbides, nitrides, oxides and phosphides free to grow and one atomic layer of the film within reach. Any carbon of its own can also become graphite, with no barrier, in a third such run, and in no other. In those three its own O, and its N except on a nitride, are crowded as its other fragments are. No other solid has a surface of its own, so the model can miss the growth of an oxide that ends a real window. The cycles ended sooner only where they repeated exactly, or were very slow to integrate. Any others are marked as still changing if their deposit varied by over 5% plus 0.005 atoms a nm² in the last 30, unless they swing. A swing's mean can depend on the time steps. Si or B that nothing takes up stays adsorbed, so its dose limits itself by assumption. Bare foreign adatoms that are under 1e-20 a site name no solid, unless the face also holds islands of them, or bare carbon chains.", "crowding": "A fragment's binding weakens as in DFT's layers of it, or of one with the same two or more atoms other than H, and steeply beyond the densest, which a small cell can make too sharp for a large ligand. Any other, and NH3, is raised by the layer's spreading pressure times its van der Waals footprint, and if it's volatile by at most its binding. Any attraction in DFT's layers is left out, unless single atoms gather into islands. A gas with a calculated vapour pressure counts as volatile above 1e-4 Pa, a sharp switch that can itself start or stop the growth. Only this cycle's own layers lend their curves, so another cycle on this face may crowd the same fragment differently. A molecule that may lie on top of the layer takes almost no room, so one that evaporates slowly can pile up past a layer. A metal complex's saddle is raised as its reactants are, and any other by the mean of its two sides. There are no hydrogen bonds between unlike species, so NH3 and H2O are hindered too much. In 5678 of our rev-vdW-DF2 calculations of a fragment or a saddle in a layer of another, made after this rule was chosen, the mean rise was 0.52 eV, and 0.80 eV by this rule, whose mean error was 0.50 eV (77% of the rises' mean size). 40% of those layers were of O, CO, Cl or F, and 75% on pure metals. A full layer can jam, since a step's products need their whole size in it, which can give a false lack of growth. Growth can be very sensitive to those sizes: making one residue 7% smaller cut one cycle's a hundredfold, and giving fragments that differ only in H their own sizes, in place of one, moved some onsets by over 200 K, in several functionals alike. The model also assumes that H crowds only H, that bare metal atoms crowd only each other, that a co-reactant's own O, N, halogen, Si, B, Al or Zn species crowd only each other (but for O beside a halide or oxide precursor), and that all the rest crowd each other. In DFT's layers those groups do crowd each other. The assumption stands in for a real layer's defects and for reactions on top of it, so the groups' amounts can add up to more than a real face holds. One further run has a single group. Where a layer was calculated in two cells, and its lone fragment binds more strongly in the wider one than in the narrower, that gain is left out, as is any smaller repulsion."}, "checks_against_measurements": ["This model missed our pass mark against published processes (70% of each outcome right, and temperatures within 50 K, better than guessing their median and 75% in order). So did an earlier version, whose cases guided its changes. It ran at its own doses, on flat faces, and is fitted to no case, but wasn't built blind to any. Growth counted, self-limited or not, at any temperature that the paper tried, unless one foreign solid stayed favoured. The figures are rev-vdW-DF2's. Its new cases are too few for a pass. Of 6 processes that grew the metal, it grew it in 3, but all of those are just old cases with one more dose. In 6 that grew an oxide or a nitride, it grew no metal, but nothing else either. For 7 precursors, its temperatures of decomposition were a mean 219 K from the published ones (42% of the absolute temperature; +162 K with its sign), or 120 K (23%; +40 K) if their carbon can become graphite, against 85 K for guessing their median. Many of the published ones are only upper bounds, and one is disputed. On the old cases, which are no test of the changes, it grew the metal in 19 of the 24 that did (RPBE in 4, and rev-vdW-DF2 in 2 if every adsorbate crowds every other), and wrongly in 3 of the 11 that didn't. It was off by 78 K (16%; +58 K) in 18 lowest reported temperatures of growth, against 47 K for guessing, and by 267 K (50%; +255 K) in 8 of decomposition, or 126 K (24%; +37 K) with graphite, against 86 K. Temperatures outside 50 to 650 °C count as those ends, and without graphite 9 of the 15 precursors didn't decompose below 650 °C. Most of the processes that grew the metal burn the ligands of Ru, Rh or Ir, and none confirms the model's growth from a chloride, or of a silicide or an aluminide.", "The model also missed our pass mark on published processes for Co, Cu, Ni, Pt, W and four nitrides, with no silicide or aluminide among them. They were listed beforehand, but the model was then changed after runs on closely related cycles, and a few weren't calculated. In rev-vdW-DF2 it grew the metal in 13 of 15 that did (7 if every adsorbate crowds every other, and 4 in RPBE), though two of those were only a Cu precursor's own decomposition. The count stayed at 13 until more of nitrogen's steps were added, which made it 14, but that came after these results had been seen, so the gain is no test. It grew the metal in just 2 of 12 more that had been set aside as poorer tests. It grew a conducting nitride in 2 of 10 that did, and only from 450 °C. Of 28 that gave an oxide, another nitride or nothing, it wrongly grew the conductor in 11 (4 with that crowding), and nothing in 14. With O₂ or O₃ as the only co-reactant, all 12 processes of Co, Cu, Ni and W really gave oxides, but it gave the metal in 7. It was off by a mean 122 K (23% of the absolute temperature; +89 K with its sign) in 11 lowest reported temperatures of growth, most of all on the nitrides, against 79 K for guessing their median. In 11 temperatures of decomposition, many only bounds and none on Cu or Ni, it was off by 264 K (51%; +264 K), or 135 K (26%; +84 K) with graphite, against 66 K. Those figures count as 650 °C the 2 that didn't grow below that, and the 7 that didn't decompose (1 with graphite).", "Against the tabulated enthalpies of 26 whole reactions of 12 precursors (halides, carbonyls and RuO₄), for each molecule of precursor, the mean absolute error was 1.57 eV (47% of the mean size) in rev-vdW-DF2, 1.59 (47%) in r²SCAN+rVV10, 1.94 (57%) in optB88-vdW and 1.76 (52%) in RPBE. Every one was too far uphill in every method, so the methods' spread doesn't show this error. VASP repeated three of them in all but RPBE, and was a further 0.05 to 0.36 eV uphill (2% to 13% of the error). In rev-vdW-DF2, 93 differences between them of over 0.3 eV (5.1 on average) were 15% off, and 95% had the right sign. So rev-vdW-DF2 missed our pass mark (0.5 eV and 15%). For 3 that burn two precursors' ligands, the mean absolute error was 5.53 eV (8.9% of the mean size) in rev-vdW-DF2, 4.46 (7.1%) in r²SCAN+rVV10, 5.67 (9.1%) in optB88-vdW and 4.88 (7.8%) in RPBE. So rev-vdW-DF2 missed our pass mark (the same).", "Against 15 barriers of small molecules on Ru, Rh, Ir and NiAl, derived from measurements (three are those of functionals that match molecular beams, one of them RPBE), the mean absolute error was 0.41 eV (46% of the mean size) in rev-vdW-DF2, 0.50 (55%) in r²SCAN+rVV10, 0.35 (39%) in optB88-vdW and 0.16 (18%) in RPBE. On average rev-vdW-DF2 put the 7 from the gas 0.56 eV (77%) too low, the 5 splittings on the surface 0.29 eV (31%) too low and the 3 recombinations 0.28 eV (22%) too high. In rev-vdW-DF2, 29 differences between them of over 0.2 eV (0.87 on average) were 58% off, and 86% had the right sign. So rev-vdW-DF2 missed our pass mark (0.2 eV and 25%, with differences under 50% off and 85% right in sign). RPBE met it. Trends between faces are barely tested. No measured case had a halogen, a precursor or a large ligand, or was on Mo or a silicide.", "Against 9 binding energies of H, O and small molecules on Ru, Rh and Ir, derived from measurements, the mean absolute error was 0.33 eV (29% of the mean size) in rev-vdW-DF2, 0.49 (43%) in r²SCAN+rVV10, 0.33 (29%) in optB88-vdW and 0.29 (25%) in RPBE. In rev-vdW-DF2, all of them were too strong. RPBE's error is mostly that of NH₃ and two alkanes, which it binds too weakly or not at all. In rev-vdW-DF2, 7 differences between them of over 0.2 eV (0.61 on average) were 25% off, and 100% had the right sign. So rev-vdW-DF2 missed our pass mark (0.2 eV and 25%, with differences under 50% off and 85% right in sign). Trends between faces are barely tested. No measured case had a halogen, a precursor or a large ligand, or was on Mo or a compound."], "this_network": {"fragments": 69, "steps": {"with a saddle": 96, "with no saddle on their lowest proposed path": 4, "with an estimated top": 3, "dropped, since a fragment of theirs falls apart by itself": 3}, "layers": 14}, "how_steps_are_given": "Each functional's list is the reaction energy and the barrier (electronic, in eV), and log10 of the rate constant per second at 200, 300 and 400 °C. All are for the bare face, and count from reactants that lie apart, so crowding changes them. A rate is the constant times each reactant's coverage, and a landing's is for one site at its dose's pressure. The bonds and the prefactor are rev-vdW-DF2's, and the prefactor goes with the electronic barrier at 300 °C. The lists of fastest steps rank only scissions, chosen transfers and desorption, and not additions or most other reverse steps, which may be faster.", "cycle": {"simulation": "rev-vdW-DF2's at 400 °C", "outcome": "no growth of Ni, with solid C favoured", "route": "A closed route for one unit of film, which doesn't run at any useful rate. It's pieced together from the commonest steps in any of that simulation's cycles, with a preference for taking up a co-reactant and for ordinary by-products.", "net": {"reaction": "Ni(acac)2(g) + SiH(CH3)3(g) → Ni(s) + SiH3OC(CH3)(CHC(CH3)(O))(g) + 7/2 C2H4(g) + CO2(g)", "electronic energy, and free energy at 200, 300 and 400 °C with each gas at 1 bar, in eV": {"rev-vdW-DF2": [3.54, 0.63, 0.1, -0.43], "r²SCAN+rVV10": [4.17, 1.26, 0.73, 0.2], "optB88-vdW": [3.51, 0.61, 0.07, -0.45], "RPBE": [2.88, -0.03, -0.56, -1.09]}, "agreement": "The functionals disagree on the sign at 300 °C, where they differ by up to 1.29 eV, or 353% of its mean size.", "by_other_methods": {"about": "Enthalpy at 298 K, partly from measurement. The gases and the solid's free atoms are in each method, in Gaussians, with rev-vdW-DF2's vibrations. The atoms condense by their elements' measured enthalpies of sublimation (CRC Handbook, 2000), and a compound forms from its elements in rev-vdW-DF2. It has no spin–orbit coupling, whose lowering of a heavy atom would put deposition further downhill. No rate or simulation uses it. Against the tabulated enthalpies of 12 reductions of gaseous halides and oxides by H₂, the mean absolute error was 0.46 eV (20% of the mean size) in ωB97M-V, 0.55 (23%) in ωB97M(2) and 0.35 (15%) in CCSD(T). So ωB97M-V missed our pass mark (0.5 eV and 15%). On the 26 reactions by which the slabs' methods were checked, the mean absolute error was 0.72 eV (21% of the mean size) in ωB97M-V, 0.85 (25%) in ωB97M(2) and 0.32 (9.4%) in CCSD(T). On the 3 that burn ligands, the mean absolute error was 1.68 eV (2.7% of the mean size) in ωB97M-V, 1.68 (2.7%) in ωB97M(2) and 0.32 (2.1%) in CCSD(T) (on the 1 that gave a value). No scored case had Rh or Ir. The double hybrid ωB97M(2) can break down on Ni and Co complexes: it gives 4.0 eV for Ni(CO)4 → Ni + 4 CO, over twice CCSD(T)'s 1.9. No scored case had Co.", "enthalpy_at_25_°C_eV": {"CCSD(T)": 3.22, "ωB97M-V": 3.01, "ωB97M(2)": 3.67}}}, "doses": [{"dose": "Ni(acac)2", "sum": "Ni(acac)2(g) + Si* → Ni(s) + SiH3OC(CH3)(CHC(CH3)(O))(g) + 2/3 C2H4(g) + CO2(g) + 4/3 CHC*", "steps": [{"step": "Ni(acac)2(g) → Ni(acac)2*", "rev-vdW-DF2": [-2.17, 0.0, 3.7, 3.7, 3.6], "r²SCAN+rVV10": [-2.93, 0.0, 3.7, 3.7, 3.6], "optB88-vdW": [-2.18, 0.0, 3.7, 3.7, 3.6], "RPBE": [1.53, 1.53, -20.2, -17.4, -15.4]}, {"step": "Ni(acac)2* → Ni(acac)* + acac*", "note": "Its lowest proposed path only rose, with no saddle, so the barrier is a lower bound for that path.", "rev-vdW-DF2": [0.31, 0.6, 7.4, 8.6, 9.4], "r²SCAN+rVV10": [0.21, 0.39, 9.7, 10.5, 11.1], "optB88-vdW": [0.26, 0.52, 8.3, 9.3, 10.0], "RPBE": [-0.87, 11.2, 11.7, 12.1], "log10_prefactor": 13.9}, {"step": "Ni(acac)* → Ni(CH3C(O)CHC(CH2)O)* + H*", "rev-vdW-DF2": [-0.26, 0.46, 8.8, 9.4, 9.8], "r²SCAN+rVV10": [-0.41, 0.36, 9.8, 10.2, 10.5], "optB88-vdW": [-0.16, 0.6, 7.3, 8.1, 8.7], "RPBE": [0.6, 1.32, -0.3, 1.8, 3.3], "bonds_at_the_saddle": "C–H 1.45 Å", "log10_prefactor": 13.4}, {"step": "Ni(CH3C(O)CHC(CH2)O)* → Ni* + CH3C(O)CHC(CH2)O*", "rev-vdW-DF2": [0.57, 0.85, 4.1, 5.7, 6.8], "r²SCAN+rVV10": [0.6, 0.94, 3.2, 4.9, 6.1], "optB88-vdW": [0.65, 0.84, 4.2, 5.8, 6.8], "RPBE": [0.79, 0.92, 3.3, 5.0, 6.2], "bonds_at_the_saddle": "Ni–O 2.52 Å", "log10_prefactor": 13.1}, {"step": "CH3C(O)CHC(CH2)O* → CH2C(O)CHC(CH2)O* + H*", "rev-vdW-DF2": [-0.03, 0.59, 7.7, 8.6, 9.2], "r²SCAN+rVV10": [-0.01, 0.77, 5.8, 7.0, 7.9], "optB88-vdW": [0.06, 0.66, 7.0, 8.0, 8.7], "RPBE": [0.73, 6.3, 7.4, 8.2], "bonds_at_the_saddle": "C–H 1.47 Å", "log10_prefactor": 13.8}, {"step": "CH2C(O)CHC(CH2)O* → CH2C(O)CHCO* + CH2*", "rev-vdW-DF2": [0.37, 0.98, 4.1, 5.8, 7.0], "r²SCAN+rVV10": [0.48, 1.06, 3.2, 5.1, 6.4], "optB88-vdW": [0.49, 1.02, 3.7, 5.4, 6.7], "RPBE": [0.43, 0.96, 4.3, 5.9, 7.1], "bonds_at_the_saddle": "C–C 2.04 Å", "log10_prefactor": 14.4}, {"step": "CH2C(O)CHCO* → CH2C(CH)O* + CO*", "rev-vdW-DF2": [-0.39, 0.61, 7.4, 8.5, 9.2], "r²SCAN+rVV10": [-0.12, 0.84, 4.9, 6.4, 7.5], "optB88-vdW": [-0.4, 0.62, 7.3, 8.4, 9.2], "RPBE": [-0.54, 0.52, 8.3, 9.2, 9.9], "bonds_at_the_saddle": "C–C 1.86 Å", "log10_prefactor": 13.8}, {"step": "CH2C(CH)O* → CH2CO* + CH*", "rev-vdW-DF2": [-0.19, 0.53, 8.0, 9.0, 9.7], "r²SCAN+rVV10": [0.01, 0.6, 7.3, 8.4, 9.2], "optB88-vdW": [-0.16, 0.54, 7.9, 8.9, 9.6], "RPBE": [-0.27, 0.49, 8.5, 9.4, 10.0], "bonds_at_the_saddle": "C–C 1.92 Å", "log10_prefactor": 13.7}, {"step": "CH2CO* → CHCO* + H*", "rev-vdW-DF2": [-0.42, 0.43, 10.0, 10.6, 11.0], "r²SCAN+rVV10": [-0.39, 0.49, 9.4, 10.1, 10.6], "optB88-vdW": [-0.33, 0.55, 8.8, 9.6, 10.2], "RPBE": [-0.35, 0.49, 9.4, 10.0, 10.5], "bonds_at_the_saddle": "C–H 1.39 Å", "log10_prefactor": 14.4}, {"step": "CHCO* → CO* + CH*", "rev-vdW-DF2": [-0.83, 0.31, 10.2, 10.8, 11.2], "r²SCAN+rVV10": [-0.58, 0.49, 8.3, 9.2, 9.8], "optB88-vdW": [-0.88, 0.3, 10.3, 10.9, 11.2], "RPBE": [-0.91, 0.24, 10.9, 11.4, 11.7], "bonds_at_the_saddle": "C–C 1.80 Å", "log10_prefactor": 13.5}, {"step": "CO* → C* + O*", "rev-vdW-DF2": [1.17, 2.83, -17.4, -12.2, -8.6], "r²SCAN+rVV10": [1.05, 2.79, -17.0, -11.9, -8.3], "optB88-vdW": [1.19, 2.84, -17.6, -12.3, -8.7], "RPBE": [1.51, 3.11, -20.4, -14.7, -10.7], "bonds_at_the_saddle": "C–O 1.83 Å", "log10_prefactor": 12.7}, {"step": "CO* + O* → CO2*", "rev-vdW-DF2": [1.13, 1.62, -3.8, -0.8, 1.4], "r²SCAN+rVV10": [1.22, 1.52, -2.7, 0.1, 2.1], "optB88-vdW": [1.07, 1.62, -3.7, -0.7, 1.4], "RPBE": [0.49, 1.59, -3.4, -0.5, 1.6], "bonds_at_the_saddle": "O–C 1.59 Å", "log10_prefactor": 13.5}, {"step": "CO2* → CO2(g)", "rev-vdW-DF2": [0.15, 0.15, 12.5, 12.6, 12.7], "r²SCAN+rVV10": [0.22, 0.22, 11.8, 12.0, 12.2], "optB88-vdW": [0.21, 0.21, 11.9, 12.1, 12.3], "RPBE": [-0.08, 0.0, 13.0, 13.1, 13.1], "log10_prefactor": 14.0}, {"step": "CH2* → CH* + H*", "rev-vdW-DF2": [-0.38, 0.29, 10.8, 11.2, 11.5], "r²SCAN+rVV10": [-0.29, 0.35, 10.0, 10.6, 11.0], "optB88-vdW": [-0.36, 0.31, 10.5, 10.9, 11.3], "RPBE": [-0.33, 0.32, 10.4, 10.9, 11.3], "bonds_at_the_saddle": "C–H 1.67 Å", "log10_prefactor": 13.7}, {"step": "CH* → C* + H*", "rev-vdW-DF2": [0.43, 1.3, 0.7, 3.0, 4.5], "r²SCAN+rVV10": [0.42, 1.27, 1.0, 3.2, 4.7], "optB88-vdW": [0.48, 1.36, 0.1, 2.5, 4.1], "RPBE": [0.58, 1.43, -0.7, 1.8, 3.5], "bonds_at_the_saddle": "C–H 1.73 Å", "log10_prefactor": 14.4}, {"step": "CH* + C* → CHC*", "times": "2", "rev-vdW-DF2": [-0.44, 0.86, 4.0, 5.6, 6.8], "r²SCAN+rVV10": [-0.66, 0.85, 4.2, 5.8, 6.9], "optB88-vdW": [-0.42, 0.89, 3.8, 5.4, 6.6], "RPBE": [-0.5, 0.84, 4.2, 5.8, 6.9], "bonds_at_the_saddle": "C–C 1.96 Å", "log10_prefactor": 13.2}, {"step": "CHC* + H* → C2H2*", "times": "2/3", "rev-vdW-DF2": [-0.31, 0.82, 5.1, 6.6, 7.7], "r²SCAN+rVV10": [-0.29, 0.84, 4.9, 6.5, 7.6], "optB88-vdW": [-0.34, 0.83, 4.9, 6.5, 7.6], "RPBE": [-0.39, 0.85, 4.8, 6.3, 7.5], "bonds_at_the_saddle": "C–H 1.77 Å", "log10_prefactor": 13.8}, {"step": "C2H2* + H* → CH2CH*", "times": "2/3", "rev-vdW-DF2": [0.68, 0.93, 3.0, 4.7, 6.0], "r²SCAN+rVV10": [0.66, 0.91, 3.1, 4.8, 6.0], "optB88-vdW": [0.59, 0.93, 3.0, 4.7, 6.0], "RPBE": [0.53, 0.88, 3.4, 5.1, 6.3], "bonds_at_the_saddle": "C–H 1.27 Å", "log10_prefactor": 12.9}, {"step": "CH2CH* + H* → C2H4*", "times": "2/3", "rev-vdW-DF2": [-0.02, 0.58, 7.2, 8.3, 9.1], "r²SCAN+rVV10": [-0.04, 0.58, 7.2, 8.4, 9.1], "optB88-vdW": [-0.08, 0.58, 7.1, 8.3, 9.1], "RPBE": [-0.13, 0.57, 7.3, 8.4, 9.2], "bonds_at_the_saddle": "C–H 1.75 Å", "log10_prefactor": 13.4}, {"step": "C2H4* → C2H4(g)", "times": "2/3", "rev-vdW-DF2": [1.1, 1.1, 5.0, 7.0, 8.3], "r²SCAN+rVV10": [1.29, 1.29, 3.0, 5.3, 6.9], "optB88-vdW": [1.01, 1.01, 5.9, 7.8, 9.0], "RPBE": [0.24, 0.24, 13.0, 13.1, 13.1], "log10_prefactor": 16.7}, {"step": "Si* + H* → SiH*", "rev-vdW-DF2": [0.17, 0.76, 5.3, 6.7, 7.7], "r²SCAN+rVV10": [0.13, 0.72, 5.7, 7.0, 8.0], "optB88-vdW": [0.14, 0.73, 5.6, 7.0, 7.9], "RPBE": [0.06, 0.68, 6.1, 7.4, 8.3], "bonds_at_the_saddle": "Si–H 1.54 Å", "log10_prefactor": 13.4}, {"step": "SiH* + H* → SiH2*", "rev-vdW-DF2": [0.33, 0.33, 9.6, 10.3, 10.9], "r²SCAN+rVV10": [0.24, 0.28, 10.5, 11.1, 11.5], "optB88-vdW": [0.32, 0.34, 9.7, 10.4, 10.9], "RPBE": [0.28, 0.3, 10.1, 10.7, 11.2], "bonds_at_the_saddle": "Si–H 2.00 Å", "log10_prefactor": 13.3}, {"step": "SiH2* + H* → SiH3*", "rev-vdW-DF2": [0.29, 0.32, 9.8, 10.5, 10.9], "r²SCAN+rVV10": [0.22, 0.27, 10.6, 11.1, 11.5], "optB88-vdW": [0.28, 0.32, 10.0, 10.6, 11.0], "RPBE": [0.29, 10.2, 10.8, 11.2], "bonds_at_the_saddle": "Si–H 1.99 Å", "log10_prefactor": 13.2}, {"step": "acac* + SiH3* → SiH3OC(CH3)(CHC(CH3)(O))*", "note": "Its top isn't a converged saddle, but is held where a learned potential's was.", "rev-vdW-DF2": [1.78, 1.98, -7.6, -3.7, -1.0], "r²SCAN+rVV10": [2.34, 2.46, -12.7, -7.9, -4.6], "optB88-vdW": [1.44, 1.65, -4.1, -0.8, 1.4], "RPBE": [0.39, 0.98, 3.0, 5.0, 6.4], "log10_prefactor": 13.7}, {"step": "SiH3OC(CH3)(CHC(CH3)(O))* → SiH3OC(CH3)(CHC(CH3)(O))(g)", "rev-vdW-DF2": [0.81, 0.81, 9.2, 10.6, 11.5], "r²SCAN+rVV10": [0.98, 0.98, 7.4, 9.0, 10.2], "optB88-vdW": [0.94, 0.94, 7.8, 9.4, 10.5], "RPBE": [-0.1, 0.0, 13.0, 13.1, 13.1], "log10_prefactor": 17.7}, {"step": "Ni* → Ni(s)", "reaction_energy_eV": {"rev-vdW-DF2": -1.17, "r²SCAN+rVV10": -1.26, "optB88-vdW": -1.11, "RPBE": -1.05}}]}, {"dose": "SiH(CH3)3", "sum": "SiH(CH3)3(g) + 4/3 CHC* → 17/6 C2H4(g) + Si*", "steps": [{"step": "SiH(CH3)3(g) → SiH(CH3)3*", "rev-vdW-DF2": [-0.41, 0.0, 5.0, 4.9, 4.9], "r²SCAN+rVV10": [-0.48, 0.0, 5.0, 4.9, 4.9], "optB88-vdW": [-0.53, 0.0, 5.0, 4.9, 4.9], "RPBE": [0.27, 0.27, -0.4, 0.3, 0.8]}, {"step": "SiH(CH3)3* → Si(CH3)3* + H*, with no saddle by assumption", "note": "Many starts of SiH(CH3)3* fell apart as they relaxed on the learned potential PET-MAD, so the simulation lets it split and rejoin with no saddle, beside any path that has one. DFT didn't test that.", "reaction_energy_eV": {"rev-vdW-DF2": -1.09, "r²SCAN+rVV10": -1.11, "optB88-vdW": -0.92, "RPBE": -0.55}}, {"step": "Si(CH3)3* → Si(CH3)2* + CH3*", "rev-vdW-DF2": [-0.22, 0.32, 8.8, 9.4, 9.7], "r²SCAN+rVV10": [-0.27, 0.3, 9.0, 9.5, 9.9], "optB88-vdW": [-0.11, 0.38, 8.1, 8.8, 9.2], "RPBE": [-0.02, 0.49, 7.0, 7.9, 8.5], "bonds_at_the_saddle": "C–Si 2.34 Å", "log10_prefactor": 12.2}, {"step": "Si(CH3)2* → SiCH3* + CH3*", "rev-vdW-DF2": [-0.15, 0.48, 7.4, 8.2, 8.9], "r²SCAN+rVV10": [-0.16, 0.54, 6.8, 7.8, 8.4], "optB88-vdW": [-0.02, 0.54, 6.7, 7.7, 8.4], "RPBE": [0.11, 0.63, 5.8, 6.9, 7.7], "bonds_at_the_saddle": "C–Si 2.41 Å", "log10_prefactor": 12.5}, {"step": "SiCH3* → CH3* + Si*", "rev-vdW-DF2": [0.62, 1.38, -1.4, 1.1, 2.8], "r²SCAN+rVV10": [0.6, 1.46, -2.3, 0.3, 2.2], "optB88-vdW": [0.67, 1.39, -1.5, 1.0, 2.8], "RPBE": [1.01, 1.63, -4.1, -1.1, 1.0], "bonds_at_the_saddle": "C–Si 2.34 Å", "log10_prefactor": 13.2}, {"step": "CH3* → CH2* + H*", "times": "3", "rev-vdW-DF2": [0.02, 0.65, 7.6, 8.6, 9.3], "r²SCAN+rVV10": [0.12, 0.74, 6.5, 7.7, 8.6], "optB88-vdW": [0.07, 0.69, 7.1, 8.2, 9.0], "RPBE": [0.12, 0.73, 6.7, 7.9, 8.7], "bonds_at_the_saddle": "C–H 1.74 Å", "log10_prefactor": 14.3}, {"step": "CH2* → CH* + H*", "times": "3", "values": "as above"}, {"step": "CHC* + H* → C2H2*", "times": "4/3", "values": "as above"}, {"step": "2 CH* → C2H2*", "times": "3/2", "rev-vdW-DF2": [-0.32, 0.75, 5.0, 6.5, 7.4], "r²SCAN+rVV10": [-0.52, 0.66, 6.0, 7.3, 8.1], "optB88-vdW": [-0.28, 0.78, 4.6, 6.1, 7.2], "RPBE": [-0.31, 0.78, 4.7, 6.2, 7.2], "bonds_at_the_saddle": "C–C 1.90 Å", "log10_prefactor": 13.0}, {"step": "C2H2* + H* → CH2CH*", "times": "17/6", "values": "as above"}, {"step": "CH2CH* + H* → C2H4*", "times": "17/6", "values": "as above"}, {"step": "C2H4* → C2H4(g)", "times": "17/6", "values": "as above"}]}]}, "competing_reactions": {"fastest_steps_of_each_reactant_and_ligand": {"Ni(acac)2*": [{"step": "Ni(acac)2* → Ni(CH3C(O)CHC(CH2)O)(acac)* + H*", "rev-vdW-DF2": [-0.3, 0.44, 10.3, 10.9, 11.4], "r²SCAN+rVV10": [-0.62, 0.17, 13.0, 13.1, 13.1], "optB88-vdW": [-0.28, 0.49, 9.8, 10.5, 11.0], "RPBE": [-0.27, 0.43, 10.5, 11.1, 11.5], "bonds_at_the_saddle": "C–H 1.45 Å", "log10_prefactor": 14.8}, {"step": "Ni(acac)2* → Ni(acac)* + acac*", "values": "as above"}, {"step": "Ni(acac)2* + H* → Ni(acac)* + Hacac*", "note": "Its top is the highest of several saddles.", "rev-vdW-DF2": [0.78, 1.18, 0.7, 3.1, 4.9], "r²SCAN+rVV10": [0.92, 1.28, -0.3, 2.3, 4.2], "optB88-vdW": [0.71, 1.09, 1.6, 3.9, 5.5], "RPBE": [-0.58, 0.56, 7.3, 8.6, 9.5], "bonds_at_the_saddle": "Ni–O 2.45 Å, O–H 0.99 Å", "log10_prefactor": 13.6}, {"step": "Ni(acac)2* → Ni(acac)2(g)", "rev-vdW-DF2": [2.17, 2.17, -2.7, 1.5, 4.3], "r²SCAN+rVV10": [2.93, 2.93, -10.7, -5.2, -1.3], "optB88-vdW": [2.18, 2.18, -2.7, 1.4, 4.3], "RPBE": [-1.53, 0.0, 13.0, 13.1, 13.1], "log10_prefactor": 20.6}], "SiH(CH3)3*": [{"step": "SiH(CH3)3* → Si(CH3)3* + H*, with no saddle by assumption", "values": "as above"}, {"step": "SiH(CH3)3* → SiH(CH3)3(g)", "rev-vdW-DF2": [0.41, 0.41, 11.0, 11.7, 12.1], "r²SCAN+rVV10": [0.48, 0.48, 10.3, 11.0, 11.6], "optB88-vdW": [0.53, 0.53, 9.7, 10.6, 11.2], "RPBE": [-0.27, 0.0, 13.0, 13.1, 13.1], "log10_prefactor": 15.3}, {"step": "SiH(CH3)3* → Si(CH3)3* + H*", "note": "Its top isn't a converged saddle, but is held where a learned potential's was.", "rev-vdW-DF2": [-1.09, 9.2, 9.6, 10.0], "r²SCAN+rVV10": [-1.11, 0.19, 9.8, 10.2, 10.4], "optB88-vdW": [-0.92, 0.31, 8.6, 9.2, 9.6], "RPBE": [-0.55, 0.44, 7.2, 8.0, 8.6], "log10_prefactor": 11.9}], "acac*": [{"step": "acac* → CH3C(O)CHC(CH2)O* + H*", "rev-vdW-DF2": [-0.05, 0.72, 7.3, 8.4, 9.2], "r²SCAN+rVV10": [-0.11, 0.85, 5.8, 7.2, 8.2], "optB88-vdW": [0.0, 0.74, 7.0, 8.2, 9.0], "RPBE": [0.05, 0.65, 7.9, 8.9, 9.7], "bonds_at_the_saddle": "C–H 1.47 Å", "log10_prefactor": 14.7}]}, "the_precursor_alone": {"about": "One dose and purge of the precursor on the clean face at 400 °C, in rev-vdW-DF2's simulation.", "gases_given_off_less_taken_up_per_nm2": {"H2(g)": 11, "CO(g)": 6.3, "Ni(acac)2(g)": -1.6, "CH2CO(g)": 0.056}, "left_on_each_nm2": {"C2*": 4.7, "C*": 0.093}, "one_of_its_routes": "Ni(acac)2(g) → Ni(s) + 4 CO(g) + 7 H2(g) + 3 C2*", "steps": [{"step": "Ni(acac)2(g) → Ni(acac)2*", "values": "as above"}, {"step": "Ni(acac)2* → Ni(CH3C(O)CHC(CH2)O)(acac)* + H*", "values": "as above"}, {"step": "Ni(CH3C(O)CHC(CH2)O)(acac)* → Ni(acac)* + CH3C(O)CHC(CH2)O*", "rev-vdW-DF2": [0.56, 0.98, 3.1, 5.0, 6.2], "r²SCAN+rVV10": [0.72, 1.06, 2.3, 4.2, 5.6], "optB88-vdW": [0.54, 0.96, 3.4, 5.2, 6.4], "RPBE": [-0.55, 0.63, 6.8, 8.0, 8.8], "bonds_at_the_saddle": "Ni–O 2.53 Å", "log10_prefactor": 13.6}, {"step": "Ni(acac)* → Ni(CH3C(O)CHC(CH2)O)* + H*", "values": "as above"}, {"step": "Ni(CH3C(O)CHC(CH2)O)* → Ni* + CH3C(O)CHC(CH2)O*", "values": "as above"}, {"step": "CH3C(O)CHC(CH2)O* → CH2C(O)CHC(CH2)O* + H*", "times": "2", "values": "as above"}, {"step": "CH2C(O)CHC(CH2)O* → CH2C(O)CHCO* + CH2*", "times": "2", "values": "as above"}, {"step": "CH2C(O)CHCO* → CH2C(CH)O* + CO*", "times": "2", "values": "as above"}, {"step": "CH2C(CH)O* → CH2CO* + CH*", "times": "2", "values": "as above"}, {"step": "CH2CO* → CHCO* + H*", "times": "2", "values": "as above"}, {"step": "CHCO* → CO* + CH*", "times": "2", "values": "as above"}, {"step": "CO* → CO(g)", "times": "4", "rev-vdW-DF2": [2.01, 2.01, -4.7, -1.1, 1.4], "r²SCAN+rVV10": [2.03, 2.03, -4.9, -1.3, 1.2], "optB88-vdW": [1.93, 1.93, -3.9, -0.4, 2.0], "RPBE": [1.48, 1.48, 1.0, 3.6, 5.4], "log10_prefactor": 16.5}, {"step": "CH2* → CH* + H*", "times": "2", "values": "as above"}, {"step": "2 CH* → C2H2*", "times": "3", "values": "as above"}, {"step": "C2H2* → CHC* + H*", "times": "3", "rev-vdW-DF2": [0.31, 1.13, 2.9, 4.8, 6.1], "r²SCAN+rVV10": [0.29, 1.13, 2.9, 4.8, 6.2], "optB88-vdW": [0.34, 1.17, 2.4, 4.4, 5.8], "RPBE": [0.39, 1.24, 1.7, 3.9, 5.3], "bonds_at_the_saddle": "C–H 1.77 Å", "log10_prefactor": 14.7}, {"step": "CHC* → C2* + H*", "times": "3", "rev-vdW-DF2": [0.51, 1.3, 1.0, 3.1, 4.7], "r²SCAN+rVV10": [0.42, 1.28, 1.2, 3.3, 4.8], "optB88-vdW": [0.53, 1.35, 0.4, 2.6, 4.2], "RPBE": [0.57, 1.35, 0.4, 2.7, 4.3], "bonds_at_the_saddle": "C–H 1.46 Å", "log10_prefactor": 14.5}, {"step": "2 H* → H2*, with no saddle by assumption", "times": "7", "note": "Many starts of H2* fell apart as they relaxed on the learned potential PET-MAD, so the simulation lets it split and rejoin with no saddle, beside any path that has one. DFT didn't test that.", "reaction_energy_eV": {"rev-vdW-DF2": 0.82, "r²SCAN+rVV10": 0.85, "optB88-vdW": 0.79, "RPBE": 0.76}}, {"step": "H2* → H2(g)", "times": "7", "rev-vdW-DF2": [0.26, 0.26, 11.8, 12.2, 12.4], "r²SCAN+rVV10": [0.35, 0.35, 10.9, 11.4, 11.7], "optB88-vdW": [0.2, 0.2, 12.5, 12.7, 12.9], "RPBE": [0.0, 0.0, 13.0, 13.1, 13.1], "log10_prefactor": 14.4}, {"step": "Ni* → Ni(s)", "values": "as above"}]}, "by_thermodynamics": {"about": "Each reactant's most favourable overall reaction by itself or with the film, whatever its rate, among the calculated solids and this network's gases, by rev-vdW-DF2's free energy at 300 °C.", "Ni(acac)2": {"reaction": "Ni(acac)2(g) → Ni(s) + 9/2 C(s) + 2 CO2(g) + 7/2 CH4(g)", "electronic energy, and free energy at 200, 300 and 400 °C with each gas at 1 bar, in eV": {"rev-vdW-DF2": [-2.75, -5.83, -6.41, -6.97], "r²SCAN+rVV10": [-2.54, -5.63, -6.2, -6.77], "optB88-vdW": [-2.71, -5.79, -6.37, -6.93], "RPBE": [-3.05, -6.14, -6.71, -7.27]}, "agreement": "The functionals agree on the sign at 300 °C, where they differ by up to 0.51 eV, or 8% of its mean size."}, "SiH(CH3)3": {"reaction": "3 Ni(s) + SiH(CH3)3(g) → Ni3Si(s) + 1/2 C(s) + 5/2 CH4(g)", "electronic energy, and free energy at 200, 300 and 400 °C with each gas at 1 bar, in eV": {"rev-vdW-DF2": [-2.21, -2.95, -3.11, -3.26], "r²SCAN+rVV10": [-2.11, -2.86, -3.02, -3.17], "optB88-vdW": [-1.93, -2.68, -2.83, -2.99], "RPBE": [-2.06, -2.81, -2.96, -3.11]}, "agreement": "The functionals agree on the sign at 300 °C, where they differ by up to 0.28 eV, or 9% of its mean size."}}, "decomposition_in_the_gas": {"method": "Single points in Gaussian bases in our DFT code, on PBE0-D3(BJ) structures, for the single steps that a search with the learned potential OrbMol-v2 found likeliest. Saddles have transition-state theory's rates, and bonds that break without one a ceiling, from rejoining at every collision. The rates are for 10 Pa of the vapour in 100 Pa of N2, and are forward ones alone, so less is lost where the products rejoin. Surfaces, chains and routes of several steps aren't counted, and can be far faster. Against 5 measured rates of silanes' and aluminium alkyls' eliminations at high pressure, the rates were off by a mean factor of 18.1 in ωB97M-V, 19.8 in PBE0-D3(BJ) and 86.0 in r²SCAN-D4. As free-energy barriers, in ωB97M-V, 8 differences between them of over 0.2 eV (0.68 on average) were 29% off, and 100% had the right sign. So ωB97M-V missed our pass mark (tenfold, with differences under 50% off and 85% right in sign). No transition metal's rate was checked, nor the slowing at low pressure. These rates aren't in the simulation.", "Ni(acac)2": {"fastest_at_400_°C": "Ni(acac)2 → Ni(acac)(CH3) + CH3C(O)CHCO", "doubts": ["Some of these results are doubtful; see the notes after them."], "log10 of a ceiling on the calculated channels' forward rate per second at 200, 300 and 400 °C": {"ωB97M-V": [-10.2, -6.0, -3.0], "PBE0-D3(BJ)": [-9.4, -5.3, -2.4], "r²SCAN-D4": [-10.0, -4.3, -0.3], "ωB97M(2)": [-12.4, -6.2, -1.9], "CCSD(T)": [-10.5, -4.7, -0.6]}, "notes_on_the_results": {"doubts": ["The fastest channel, Ni(acac)2 → Ni(acac)(CH3) + CH3C(O)CHCO, needs a change of spin, so its real rate may be lower by many powers of ten.", "ωB97M-V's barrier of Ni(acac)2 → Ni(acac)(CH3) + CH3C(O)CHCO is 31 kJ/mol above CCSD(T)'s 192 (both electronic), so the main value is unsure."]}}, "SiH(CH3)3": {"fastest_at_400_°C": "SiH(CH3)3 → Si(CH3)2 + CH4", "log10 of the calculated channels' forward rate per second at 200, 300 and 400 °C": {"ωB97M-V": [-21.5, -15.3, -10.8], "PBE0-D3(BJ)": [-20.0, -14.0, -9.5], "r²SCAN-D4": [-19.3, -13.0, -8.4], "ωB97M(2)": [-22.0, -15.7, -11.0], "CCSD(T)": [-21.1, -14.9, -10.3]}}}}, "simulated_growth": {"about": "Simulated every 25 °C. Growth is the metal's atoms a nm² in the last cycle, and counts from 0.15. It's unlimited, as in chemical vapour deposition, if it's over 30 or if a dose of the precursor by itself still deposits over a quarter as much after 200 to 1,900 s of it, on the shared steps, which lack any traps or routes that this cycle's add. That deposit may then still be changing, by tenfold or more. What one reactant deposits otherwise is named at about that share, and etching is a net loss of the metal. Such rates assume an endless supply of gas. Self-limited growth needn't be saturated, since the cycle may clear the residues that stop a reactant by itself. A window is where growth is self-limited, the metal's share of the deposit is within 9 at.% of the film's, the precursor doesn't go on depositing with its residues, and no foreign solid is named. One is named only if it's favoured at the end of every dose (in unlimited growth, of the precursor's), among the elements and the incomplete set of compounds, nearly all binary, that were calculated. The face also has to hold over one atom a nm² of each of its foreign elements, even if only in whole ligands, so a solid may be favoured within a window too. Of several, the one that gains most for each of its atoms is named, though another may be more stable. All four functionals put every checked deposition from a halide, a carbonyl or RuO4 too far uphill, by about half of its enthalpy's mean size, so a lack of growth, or etching, may be false even where they agree.", "doubt": "With no Hubbard U, rev-vdW-DF2 forms NiO from its elements with a static energy of -1.50 eV, 40% less in size than r²SCAN+rVV10's -2.51, so it may miss an oxide. The precursor's carbon has no sink in the model's main runs, so any that stays shuts the face, and limits the growth by assumption. A lack of deposition by the precursor alone, or a window's upper end, is therefore no sign that it's stable. In the other limit, if its carbon can also become graphite with no barrier, which may be too easy, the precursor alone first goes on depositing at 225 °C in rev-vdW-DF2. Only bare C atoms and chains become graphite, so any other fragments can jam the face, and delay that by over 100 K.", "rev-vdW-DF2": {"outcomes": {"50 to 650 °C": "no growth of Ni, with solid C favoured"}, "°C": [100, 150, 200, 250, 300, 350, 400], "Ni in a cycle": [0, 0, 0, 0, 0, 0, 0], "Ni from the precursor alone, with no sink for its carbon": [0, 0, 0, 0, 0, 0, 0], "Ni from the precursor alone, if its residues can form solids, and its carbon graphite, with no barrier": [0, 0, 0.069, 2.1, 30, 280, 1900], "C left in broken ligands by its first dose": [9.5, 9.5, 9.4, 9.0, 9.5, 9.5, 9.5], "at_400_°C_where_the_cycles_give_no_growth": {"left_on_each_nm2": {"Si*": 13, "C2*": 4.7, "C*": 0.095}, "most_limiting_step": "C2H2* → C2H2(g), in the dose and purge of SiH(CH3)3. Its barrier on the bare face is 2.83 eV. Made ten times faster both ways, it raises the growth a few cycles later from 9.1e-08 to 0.00024, the most of 1 tried that pile up no residue. Over the last 20 of 200 more cycles the mean growth is 0.00019 with that haste, and 8e-08 without."}}, "r²SCAN+rVV10": {"outcomes": {"50 to 650 °C": "no growth of Ni, with solid C favoured"}, "°C": [100, 150, 200, 250, 300, 350, 400], "Ni in a cycle": [0, 0, 0, 0, 0, 0, 0], "Ni from the precursor alone, with no sink for its carbon": [0, 0, 0, 0, 0, 0, 0], "Ni from the precursor alone, if its residues can form solids, and its carbon graphite, with no barrier": [0, 0.014, 0.41, 8.4, 110, 990, 6300], "C left in broken ligands by its first dose": [8.1, 9.5, 9.5, 9.5, 9.5, 9.5, 9.5], "at_400_°C_where_the_cycles_give_no_growth": {"left_on_each_nm2": {"Si*": 13, "C2*": 4.7, "C*": 0.06}, "most_limiting_step": "C2H2* → C2H2(g), in the dose and purge of SiH(CH3)3. Its barrier on the bare face is 2.99 eV. Made ten times faster both ways, it raises the growth a few cycles later from 1.6e-06 to 0.00085, the most of 1 tried that pile up no residue. Over the last 20 of 200 more cycles the mean growth is 0.00059 with that haste, and 9e-07 without."}}, "optB88-vdW": {"outcomes": {"50 to 650 °C": "no growth of Ni, with solid C favoured"}, "°C": [100, 150, 200, 250, 300, 350, 400], "Ni in a cycle": [0, 0, 0, 0, 0, 0, 0], "Ni from the precursor alone, with no sink for its carbon": [0, 0, 0, 0, 0, 0, 0], "Ni from the precursor alone, if its residues can form solids, and its carbon graphite, with no barrier": [0, 0.018, 0.35, 8.0, 100, 850, 5300], "C left in broken ligands by its first dose": [9.7, 9.5, 9.4, 9.4, 9.5, 9.5, 9.5], "at_400_°C_where_the_cycles_give_no_growth": {"left_on_each_nm2": {"Si*": 14, "C2*": 4.7, "C*": 0.14}, "most_limiting_step": "Ni(acac)2* → Ni(acac)* + acac*, in the dose and purge of Ni(acac)2. Its barrier on the bare face is 0.52 eV. Made ten times faster both ways, it raises the growth a few cycles later from 0.00023 to 0.00061, the most of 21 tried that pile up no residue. Over the last 20 of 200 more cycles the mean growth is 0.00061 with that haste, and 0.00021 without."}}, "RPBE": {"outcomes": {"50 to 650 °C": "no growth of Ni, with solid C favoured"}, "°C": [100, 150, 200, 250, 300, 350, 400], "Ni in a cycle": [0, 0, 0, 0, 0, 0, 0], "Ni from the precursor alone, with no sink for its carbon": [0, 0, 0, 0, 0, 0, 0], "Ni from the precursor alone, if its residues can form solids, and its carbon graphite, with no barrier": [0, 0, 0, 0, 0, 0, 0], "C left in broken ligands by its first dose": [0, 0, 0, 0, 0, 0, 0], "at_400_°C_where_the_cycles_give_no_growth": {"left_on_each_nm2": {"Si*": 12, "C2*": 2.4, "C*": 0.053}}}, "rev-vdW-DF2, if every adsorbate crowds every other": {"50 to 225 °C": "no growth of Ni, with solid C favoured", "250 to 650 °C": "no growth of Ni, with solid Ni2Si favoured"}}, "one_simulated_cycle": {"about": "Cycle 100 of rev-vdW-DF2's simulation at 400 °C, on each nm². Only the largest amounts are given.", "doses": [{"dose": "Ni(acac)2", "gases_given_off_less_taken_up": {}, "left_after_its_purge": {"Si*": 13, "C2*": 4.7, "C*": 0.095}}, {"dose": "SiH(CH3)3", "gases_given_off_less_taken_up": {"H2(g)": 0.0086}, "left_after_its_purge": {"Si*": 13, "C2*": 4.7, "C*": 0.095}}]}, "simulated_window_up_to_400_°C": {"rev-vdW-DF2": "none", "r²SCAN+rVV10": "none", "optB88-vdW": "none", "RPBE": "none", "agreement": "No functional has one.", "rev-vdW-DF2, if every adsorbate crowds every other": "none"}}